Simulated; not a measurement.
{"formula": "Ta2VW3", "space_group": "P4/mmm", "property": "Bader charges", "method": {"name": "r²SCAN, with Bader's analysis of the density", "program": "our DFT code", "known_error": "In our tests on over 100 crystals, our DFT code's and VASP's mean charges of an element differed by 0.01 e in the median, and by about 0.3 e at most, in perchlorates, where our DFT code's match a calculation with all the electrons."}, "notes": ["A Bader charge is not an oxidation state: in a salt it's usually smaller, and in an alloy it also counts how the atoms share the space.", "Our own script averages the atoms' charges, and gives any maximum of the density on a bond between two like atoms of a non-metal or metalloid to those atoms.", "Electrons between the atoms, as in an electride, count as an atom's unless the density has a maximum there.", "The values leave out spin–orbit coupling."], "structure": {"cell": {"a": 3.178, "c": 9.532}, "sites": [["Ta", "2g", 0, 0, 0.3295], ["V", "1a", 0, 0, 0], ["W", "1d", 0.5, 0.5, 0.5], ["W", "2h", 0.5, 0.5, 0.1566]], "relaxed_in": "r²SCAN", "starting_structure": "a calculated one from the Alexandria database"}, "values": {"mean_charges_e": {"Ta": 0.67, "V": 0.77, "W": -0.7}, "mean_basin_volumes_Å3": {"Ta": 14.5, "V": 10.5, "W": 18.9}}, "ground_state": {"method": "r²SCAN", "program": "our DFT code", "energy_above_hull_meV_per_atom": 70, "magnetic_order": "none"}, "run_times": {"this_property": ["Our DFT code, r²SCAN single point with Bader charges (6 atoms, 968 k-points): 32 s on 4 vCPUs (Intel Xeon)."]}}